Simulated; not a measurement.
{"formula": "Pt9Zn2Ga", "space_group": "P4/mmm", "property": "Bader charges", "method": {"name": "r²SCAN, with Bader's analysis of the density", "program": "our DFT code", "known_error": "In our tests on over 100 crystals, our DFT code's and VASP's mean charges of an element differed by 0.01 e in the median, and by about 0.3 e at most, in perchlorates, where our DFT code's match a calculation with all the electrons."}, "notes": ["Sites are numbered by element in the order of the structure's list, and are given only where an element's atoms differ by 0.05 e or more.", "A Bader charge is not an oxidation state: in a salt it's usually smaller, and in an alloy it also counts how the atoms share the space.", "Our own script averages the atoms' charges, and gives any maximum of the density on a bond between two like atoms of a non-metal or metalloid to those atoms.", "Electrons between the atoms, as in an electride, count as an atom's unless the density has a maximum there.", "The values leave out spin–orbit coupling."], "values": {"mean_charges_e": {"Pt": -0.29, "Zn": 0.81, "Ga": 1.01}, "charges_of_unlike_sites_e": {"Pt1": -0.34, "Pt2": -0.28, "Pt3": -0.27, "Pt4": -0.3}, "mean_basin_volumes_Å3": {"Pt": 16.5, "Zn": 9.7, "Ga": 10.2}}, "structure": {"cell": {"a": 3.9, "c": 11.699}, "sites": [["Pt", "1a", 0, 0, 0], ["Pt", "2e", 0, 0.5, 0.5], ["Pt", "2g", 0, 0, 0.3335], ["Pt", "4i", 0, 0.5, 0.1669], ["Zn", "2h", 0.5, 0.5, 0.3346], ["Ga", "1c", 0.5, 0.5, 0]], "relaxed_in": "r²SCAN", "starting_structure": "a calculated one from the Alexandria database"}, "ground_state": {"method": "r²SCAN", "program": "our DFT code", "energy_above_hull_meV_per_atom": 11, "magnetic_order": "none"}, "run_times": {"this_property": ["Our DFT code, r²SCAN single point with Bader charges (12 atoms, 486 k-points): 38 s on 4 vCPUs (AMD EPYC)."]}}